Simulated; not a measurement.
{"formula": "La2Ni3RhP4", "space_group": "P-4m2", "property": "plasma frequency and Fermi velocity", "method": {"name": "r²SCAN", "program": "The DFT code and BoltzTraP2 26.3.1", "known_error": "In our tests on 28 metals, its plasma frequencies missed the measured ones by 13% in the median and were mostly too high, most of all in the magnets Fe and FeSn, at 1.7 and 2.6 times the measured."}, "notes": ["BoltzTraP2 interpolated the bands from 2040 irreducible k-points. The sums over the Fermi surface are at 300 K, without spin–orbit coupling. The plasma frequency is Drude's, unscreened. All electrons are taken to have one mean free path λ, which isn't calculated. Correlations that make electrons heavier are left out.", "These are the figures of the magnetic order that is given, and can change much with that order.", "The remaining notes are on the crystal's structure and ground state.", "r²SCAN can give a metal moments that are too large, or that the real one lacks, and can choose the wrong order."], "caution": "The crystal's structure or ground state is in some doubt; see the notes after the results.", "values": {"plasma_frequency_eV": 2.96, "rms_fermi_velocity_1e5_m_per_s": 4.08, "resistivity_times_mean_free_path_1e-16_ohm_m2": 26.8, "lowest_plasma_frequency_eV": 2.43, "highest_plasma_frequency_eV": 3.19, "resistivity_times_mean_free_path_along_best_axis_1e-16_ohm_m2": 22.5, "resistivity_times_mean_free_path_along_worst_axis_1e-16_ohm_m2": 42.9, "spin_polarisation_of_current_percent": 43}, "structure": {"cell": {"a": 4.106, "c": 9.397}, "sites": [["La", "2g", 0, 0.5, 0.2579], ["Ni", "1a", 0, 0, 0], ["Ni", "2g", 0, 0.5, 0.608], ["Rh", "1b", 0.5, 0.5, 0], ["P", "1c", 0.5, 0.5, 0.5], ["P", "1d", 0, 0, 0.5], ["P", "2g", 0, 0.5, 0.8628]], "relaxed_in": "r²SCAN", "starting_structure": "a calculated one from the Alexandria database"}, "ground_state": {"method": "r²SCAN", "program": "dft", "energy_above_hull_meV_per_atom": 35, "magnetic_order": "ferromagnetic", "kind_of_order_is_decided_in_this_method": false}, "notes_on_the_results": {"notes": ["The plasma frequency is 3.19 eV in the ab plane and 2.43 along c, with a root mean square of 2.96.", "The resistivity times λ is 22.5 × 10⁻¹⁶ Ω m² in the ab plane and 42.9 along c, with a harmonic mean of 26.8.", "The mean plasma frequency is 2.51 eV for the majority spin and 1.58 eV for the minority spin, which add in squares. In these sums the two spins have 0.16 and 0.16 states per eV and atom, with root-mean-square velocities of 4.82 and 3.11 × 10⁵ m/s. With one relaxation time, the current's spin polarisation is 43%, in favour of the majority spin.", "The remaining notes are on the crystal's structure and ground state.", "The magnetic order is undecided, since the lowest states are too close to rank with confidence."]}, "run_times": {"this_property": ["r²SCAN single point with band energies, 13 runs (10 atoms, 576 k-points, spin-polarised): from 23 s (bands at 60 k-points) to 53 s (bands at 510 k-points) on 16 vCPUs (AMD EPYC), summing to 9.7 min.", "BoltzTraP2, band interpolation and Boltzmann transport, 5 runs (10 atoms): from 3 s (10 bands, 60 irreducible k-points) to 29 s (10 bands, 2,040 irreducible k-points) on 4 vCPUs (Intel Xeon), summing to 52 s.", "Together these used 2.6 vCPU-hours."]}}